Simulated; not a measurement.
{"material": "amorphous Sb₅₉Se₄₁", "nominal_atomic_percent": {"Sb": 59.0, "Se": 41.0}, "how_its_cells_were_made": "A learned potential (a NEP) cooled 6 melts of about 100 atoms (starting temperature 1200 K) at 0.7 to 6.3 K/ps, under 0.3 GPa, and another, PET-MAD, annealed them. VASP, in r²SCAN+rVV10 without spin, then relaxed each glass's atoms and volume at 0 K. The melts were cooled under a load, which was chosen to bring six trial glasses near their measured densities. So fast a quench leaves more disorder than a real glass has, and the composition may really crystallise or unmix.", "cell": "Number 3 of 6. One cell's values scatter about the glass's.", "atoms_in_the_cell": {"Sb": 58, "Se": 40}, "structure": {"method": "A learned potential's quench, last relaxed in r²SCAN+rVV10 by our DFT code.", "cubic_cell_side_angstrom": 14.505, "positions_angstrom": {"Sb": [[2.6, 13.98, 7.11], [8.03, 4.7, 0.99], [14.43, 2.27, 1.68], [4.1, 10.48, 6.74], [9.05, 12.59, 8.39], [9.03, 8.75, 0.38], [6.61, 13.68, 1.85], [9.06, 13.65, 3.38], [13.47, 11.2, 3.47], [2.09, 4.0, 2.55], [9.96, 4.14, 7.88], [6.67, 2.82, 4.62], [6.34, 4.73, 9.66], [0.64, 7.41, 5.86], [2.76, 3.95, 8.64], [4.02, 7.12, 0.51], [3.68, 12.09, 1.37], [13.32, 1.66, 7.51], [1.45, 5.89, 0.5], [2.4, 1.78, 5.32], [5.59, 5.17, 2.43], [7.88, 0.5, 6.07], [9.11, 9.85, 9.29], [13.03, 7.1, 2.84], [8.75, 1.37, 10.67], [12.66, 11.73, 7.93], [13.66, 8.37, 9.9], [7.62, 2.51, 8.35], [9.12, 5.24, 12.34], [9.89, 13.78, 0.4], [0.68, 3.68, 6.64], [6.79, 3.45, 12.23], [4.77, 12.69, 13.22], [2.41, 6.77, 8.94], [2.29, 3.52, 13.2], [13.39, 5.08, 11.35], [0.11, 12.54, 14.32], [5.12, 13.28, 9.17], [1.63, 0.02, 11.91], [4.75, 6.79, 7.19], [4.2, 1.34, 11.87], [5.98, 10.09, 12.66], [4.93, 0.93, 3.35], [10.36, 4.27, 4.16], [6.32, 10.41, 4.04], [11.0, 14.41, 9.51], [0.49, 10.32, 6.77], [7.52, 13.26, 10.7], [2.2, 11.92, 5.05], [11.76, 8.12, 13.92], [4.53, 5.26, 12.87], [12.76, 0.88, 4.76], [9.19, 8.14, 5.49], [4.41, 2.84, 1.22], [4.48, 7.27, 10.83], [2.82, 8.78, 12.64], [11.37, 11.13, 11.51], [12.74, 1.86, 13.18]], "Se": [[0.78, 0.38, 3.84], [7.58, 0.32, 14.22], [8.51, 5.49, 6.08], [10.37, 2.15, 6.04], [13.31, 4.09, 14.41], [0.94, 3.47, 10.9], [7.55, 6.98, 13.61], [7.1, 7.95, 3.92], [13.22, 5.82, 8.9], [8.58, 6.09, 9.89], [5.62, 13.59, 6.56], [13.75, 11.29, 10.5], [8.7, 2.6, 2.86], [3.55, 8.29, 5.37], [7.61, 9.13, 7.26], [11.37, 7.93, 11.33], [1.46, 10.66, 0.96], [2.63, 12.11, 11.85], [2.23, 10.35, 8.65], [10.9, 1.66, 0.52], [8.81, 11.03, 3.53], [11.75, 9.36, 2.59], [11.62, 3.09, 11.14], [4.52, 1.38, 9.29], [13.08, 3.36, 3.71], [4.23, 4.44, 6.29], [11.91, 12.31, 5.21], [12.59, 6.7, 5.36], [9.77, 6.18, 2.2], [11.45, 9.34, 7.94], [8.42, 10.81, 13.31], [6.14, 10.31, 10.1], [1.87, 0.08, 0.07], [11.11, 13.71, 12.07], [0.26, 14.15, 8.28], [5.11, 9.92, 1.77], [12.08, 10.7, 13.96], [0.92, 8.03, 3.37], [0.48, 7.73, 12.21], [13.02, 13.19, 1.85]]}}, "density": {"method": "The volume that VASP's r²SCAN+rVV10 gave after the learned potential's quench.", "known_error": "It was about 4% under the measured density in 32 chalcogenide glasses and films.", "g_per_cm3": 5.56}, "thermal_conductivity": {"method": "Calculated by the harmonic theory of Allen and Feldman, in r²SCAN+rVV10 without spin, by our plane-wave PAW DFT code. That relaxed the cell's atoms again at its volume, to 0.003 eV/Å, and found its force constants by perturbation theory, at 300 eV and Γ. They were interpolated to 4×4×4 wavevectors. The long-ranged forces of the Born charges are left out in this cell, where the filled and empty levels at that k-point, which may be a defect's, lie within 0.5 eV, and the levels there are smeared by 0.05 eV. A mode's diffusivity sums its couplings to the others by the heat flux, and we gave that sum's delta function a Gaussian's standard deviation of 0.32 meV, which is four spacings of the lower half of the modes. The modes have Bose–Einstein statistics, and the structure is frozen at every temperature. Anharmonicity, the long free paths of sound waves, any electrons' heat and a film's interfaces are left out.", "known_error": "It usually reads low, and it failed its check on changes. For about 35 chalcogenide glasses and films at room temperature, it gave a median of about 0.75 of the measured value, and 0.6 to 1.15 for eight in ten. Most bulk selenides read about 0.7, as did Ge₂Sb₂Te₅, the best-measured film, while one laboratory's films and two Te-rich glasses mostly read high. It followed the changes among bulk Ge–Ga–Se glasses, but among like tellurides it did worse than assuming none. Other temperatures are unchecked, and many such glasses soften or crystallise below 600 K.", "cautions": ["Some of these results are doubtful; see the notes after them."], "at_300_k_w_per_m_k": 0.17, "along_x_y_and_z_at_300_k_w_per_m_k": [0.17, 0.169, 0.17], "by_temperature_w_per_m_k": {"100 K": 0.157, "150 K": 0.164, "200 K": 0.167, "250 K": 0.169, "300 K": 0.17, "400 K": 0.17, "500 K": 0.171, "600 K": 0.171}, "notes_on_the_results": {"cautions": ["In this cell, some interpolated modes away from Γ are imaginary, and are left out."]}}, "notes_on_the_results": {"remarks": ["4 of the 6 melts showed Bragg peaks at first, and ended amorphous only when cooled again, faster."]}, "run_times": ["r²SCAN+rVV10 relaxation, perturbation theory and Allen–Feldman sums in our DFT code (98 atoms): 963 s on 16 vCPUs (AMD EPYC)."]}